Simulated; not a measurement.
{"fragment": "N", "formula": "N", "covered_by": "NH*, 6 in the cell, or 6.0 a nm²", "face": "Rh(111)", "about": "Part of a network of reactions for the thermal atomic layer deposition of Rh on itself. The slab was cut from the crystal at rev-vdW-DF2's lattice (a = 3.811 Å), and is 6.6 Å thick, with its lowest 50% of atoms held. In rev-vdW-DF2's tests of this slab with Cl, CO and an adatom, a finer k-mesh than the energies' moved an energy of adsorption by up to 0.01 eV (0.6%), a wider cell (where the site was the same) by 0.04 eV (2.1%), and more held layers by 0.06 eV (3.0%), where the percentages are of those energies' mean size. The clean slab has no moment in rev-vdW-DF2, but r²SCAN+rVV10 has a magnetic state that is 3 meV an atom lower, which isn't used.", "method": "Plane-wave PAW DFT in our DFT code. rev-vdW-DF2 made the structures and vibrations, from starts that learned potentials proposed, and r²SCAN+rVV10, optB88-vdW and RPBE are single points on those structures. optB88-vdW is close kin to rev-vdW-DF2, so their agreement shows little. RPBE has no dispersion, so it binds large fragments too weakly, to the slab and to each other. A star marks what is adsorbed. Energies are electronic, with no zero-point energy unless they say so. PET-MAD ran with D3 dispersion. The slab is Rh64, with its lowest 32 atoms held, in a cell of 1.01 nm² by 22.5 Å, with a dipole correction. Its k-mesh is 2×2 shifted for structures and 3×3 shifted for energies, which are extrapolated from a Gaussian smearing of 0.2 eV. Each energy had a search for lower electronic states. rev-vdW-DF2's also tested for a magnet, and the other methods have spin only where it found one. In a bond or a structure the slab's atoms are marked (s) and the layer's (l), and z is from the slab's highest atom under the layer alone. Atoms count as bonded within 1.22 times the sum of their covalent radii plus 0.1 Å, and hollows of different stacking aren't told apart. Wavenumbers are with the slab held still, so by the reduced mass the stretch of a bond to one of its atoms is too low, by up to about half where that atom is much the lighter. The layer is held still too, so the stretch of a heavy atom's bond to one of its light atoms can be several times too low. The layer's copies are spectators, and whatever the equation names is added to them. Every structure has that same count, which stay whole on the slab but are arranged anew, and its energy is taken against the layer alone, as its own search arranged it, which needn't be the lowest way. What is added can squeeze the spectators into the rest of a small cell, which can cost more than on a wide face at this coverage. Only a metal atom that is added, bare or in a complex, may bond to spectators, and not if one of its ligands is their like. Any other bond to one counts as another species, and so as another step. Whether such a layer would form, or last at a process's temperature, isn't tested here.", "the_layer_alone_in_rev-vdW-DF2": {"copies_by_their_bonds": {"N to 3 Rh": 6}}, "known_errors": ["Against 9 binding energies of H, O and small molecules on Ru, Rh and Ir, derived from measurements, the mean absolute error was 0.33 eV (29% of the mean size) in rev-vdW-DF2, 0.49 (43%) in r²SCAN+rVV10, 0.33 (29%) in optB88-vdW and 0.29 (25%) in RPBE. In rev-vdW-DF2, all of them were too strong. RPBE's error is mostly that of NH₃ and two alkanes, which it binds too weakly or not at all. In rev-vdW-DF2, 7 differences between them of over 0.2 eV (0.61 on average) were 25% off, and 100% had the right sign. So rev-vdW-DF2 missed our pass mark (0.2 eV and 25%, with differences under 50% off and 85% right in sign). Trends between faces are barely tested. No measured case had a halogen, a precursor or a large ligand, or was on Mo or a compound.", "That check is of clean faces. Among spectators only two values were checked, water's binding among O on Ru and CO's barrier to burning among O on Rh (with 0.44 of a layer, against the measured 0.5), and the mean absolute error was 0.18 eV (20% of the mean size) in rev-vdW-DF2, 0.33 (37%) in r²SCAN+rVV10, 0.18 (21%) in optB88-vdW and 0.27 (30%) in RPBE. These are too few for a pass.", "A lower arrangement may exist. A fragment that is no step's reactant has seldom had such a start.", "Of 161 random states and tops on covered faces, a search twice as long from another seed found one lower by over 0.1 eV for 29 (18%), by 1.12 eV at most, and only a higher one for 25. It found one for 1 of the 2 that had none.", "In 14 random cases with no spin in the narrower cells, VASP's r²SCAN+rVV10 gave the saddles' heights over their two ends within 0.008 eV of this program's on average (1.0% of their mean size), and 0.04 eV at worst."], "search": "The learned potential PET-MAD relaxed 56 starts, and then 32 changes to the lowest. Another learned potential relaxed the lowest again. DFT relaxed 4 of the proposed structures.", "reaction": "NH3(g) → N* + 1.5 H2(g)", "its_energy_eV": {"covered": {"rev-vdW-DF2": 0.93, "r²SCAN+rVV10": 0.96, "optB88-vdW": 0.93, "RPBE": 1.35, "range": "0.42 eV, 40% of their mean size (0.03 eV without RPBE)", "signs": "agree"}, "clean": {"rev-vdW-DF2": 0.35, "r²SCAN+rVV10": 0.34, "optB88-vdW": 0.36, "RPBE": 0.77}}, "rise_from_the_clean_face_eV": {"rev-vdW-DF2": 0.58, "r²SCAN+rVV10": 0.62, "optB88-vdW": 0.57, "RPBE": 0.58, "range": "0.05 eV, 9% of their mean size (0.05 eV without RPBE)", "signs": "agree"}, "in_rev-vdW-DF2": {"bonded": "N to 3 Rh", "bonded_on_the_clean_face": "N to 3 Rh", "bonds_to_the_slab_Å": {"N1–Rh(s)": [1.88, 1.9, 1.94]}, "bader_charge_e": -0.7, "work_function_eV": {"the_layer_alone": 3.56, "with_it": 3.6}, "wavenumbers_cm-1": "443 480 533", "to_the_nearest_spectators_Å": ["N1–N(l) 3.27", "N1–N(l) 3.93", "N1–N(l) 4.08"], "structure_Å": "N1 0.00 0.00 0.95; Rh(s) -1.37 -0.69 -0.14; Rh(s) 1.40 -0.70 -0.12; Rh(s) 0.02 1.68 -0.04; N(l) 0.06 3.26 1.16; N(l) -1.34 -3.69 1.15; N(l) -3.96 0.97 1.16"}, "run_times": ["a search for a fragment's layers with the learned potential PET-MAD (104 atoms): 1,187 s on 16 vCPUs (AMD EPYC).", "anneals by molecular dynamics, and relaxations with a learned potential, and not DFT (76 atoms): 93 s on one shared H100.", "relaxations with a learned potential, and not DFT, 2 runs (76 to 77 atoms): 1 s each on one shared H100.", "rev-vdW-DF2 relaxation of a slab in our DFT code, 9 runs (76 to 77 atoms): 37 to 64 s each on 16 vCPUs (AMD EPYC).", "rev-vdW-DF2 single point on a slab in our DFT code, with a search for lower electronic states, 3 runs (76 to 77 atoms): 19 to 217 s each on 16 vCPUs (AMD EPYC).", "a search for a fragment's poses with the learned potential PET-MAD (65 atoms): 45 s on 16 vCPUs (AMD EPYC).", "a search for a fragment's poses among spectators with the learned potential PET-MAD (77 atoms): 98 s on 16 vCPUs (AMD EPYC).", "r²SCAN+rVV10 single point on a slab in our DFT code, with a search for lower electronic states, 2 runs (76 to 77 atoms): 104 to 148 s each on 16 vCPUs (AMD EPYC).", "optB88-vdW single point on a slab in our DFT code, with a search for lower electronic states, 2 runs (76 to 77 atoms): 38 to 39 s each on 16 vCPUs (AMD EPYC).", "RPBE single point on a slab in our DFT code, with a search for lower electronic states, 2 runs (76 to 77 atoms): 27 to 29 s each on 16 vCPUs (AMD EPYC).", "rev-vdW-DF2 force constants of an adsorbate by finite differences in our DFT code (77 atoms): 66 s on 16 vCPUs (AMD EPYC)."]}